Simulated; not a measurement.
{"material": "a (110) superlattice of rutile TiO₂ and HfO₂, with 2 and 2 planes of cations in turn, stress-free", "wanted": "its permittivity, soft modes and gap, as a capacitor's dielectric", "series": ["a (110) superlattice of rutile TiO₂ and another oxide, with 2 and 2 planes of cations in turn, stress-free: that oxide changes", "a (110) superlattice of rutile TiO₂ and HfO₂, stress-free: the number of planes of each changes", "a (hkl) superlattice of rutile TiO₂ and HfO₂, with 2 and 2 planes of cations in turn, stress-free: the layers' plane changes"], "method": "Plane-wave PAW DFT in VASP 6.6.1 (a patched build, r10), at 0 K and without spin, in a neutral periodic cell, Ti₈Hf₈O₃₂. It has a cutoff of 600 eV, mostly the GW potentials, a correction for Pulay stress, and 6 k-points, moved a quarter of a step off Γ. The learned potential PET-MAD searched for distortions from 34 shaken starts, and PBEsol relaxed its lowest 3 minima and went on from the lowest. Each functional relaxed the atoms and the lattice itself, and went on downhill wherever a vibration at Γ was unstable, alone or with a strain, whose stiffness was taken from the learned potential. So only distortions with this cell's period were tried. Force constants are by central differences: along all 141 directions in PBEsol, and along the soft and polar ones (23 in r²SCAN+rVV10 and 22 in the LDA) in the others, with PBEsol's between the rest. Optical permittivities and Born charges are by perturbation theory, which VASP doesn't have for meta-GGAs. So each permittivity that is labelled r²SCAN+rVV10 has that functional's structure and forces, but PBEsol's optical part and Born charges on that structure. For fields of 1 MV/cm, the atoms are relaxed at fixed strain under the field's forces on their zero-field Born charges, with the symmetry that the field leaves. Gaps are on a finer mesh through Γ. A hybrid's is for the r²SCAN+rVV10 structure, as PBEsol's gap there plus the hybrid's change from it on a coarse mesh. The dielectric-dependent hybrid is PBE0 with its share of exact exchange set to 1 over PBEsol's mean optical permittivity there.", "definitions": "Permittivities are relative and at fixed strain, for one domain with classical ions at 0 K, and have no part from moving walls, hopping defects or carriers. a, b and c are the conventional axes of the ideal rutile structure, as this cell deforms them. Where it shears them, values along a, b and c are along the three perpendicular directions that lie nearest to them. A mean is a third of the trace. A numerical range is for every force constant being 0.1 eV/Å² stiffer or softer, and a permittivity is given as over a value where a direction that carries a dipole is too flat to resolve. The permittivity between two fields is the change in electric displacement over the change in field, each applied to the relaxed cell. An axis's soft mode is the lowest transverse vibration that gives at least a tenth of the ions' permittivity along it, or else the one that gives most. Where several give about a tenth, a slight change in the forces can change which that is. A negative frequency is an imaginary one. A polar distortion is one that allows a polarisation which the ions on their ideal sites wouldn't, and may be only a dopant's off-centring. Shifts are from the nearest ideal sites, less the anions' mean shift. Their polarisation has no part from the electrons, and includes that of the atoms that move around a dopant or vacancy, which isn't ferroelectricity. Space groups hold within 0.012 Å, and coordinations are Hoppe's effective ones. A cell's framework is the bonds of the cations on Ti's sites, up to 1.3 times each one's mean length. The cell counts as its phase while it keeps most of the ideal framework's bonds, gains few others, and keeps roughly its shape, so it may be tilted, distorted, or rebuilt around a dopant.", "known_errors": ["Against measurements, where the first method is judged by marks that were set beforehand. In these checks alone, a cell with any polar distortion counts as having a 1/ε of 0, since none of the measured crystals is ferroelectric.", "1/ε of rutile, anatase, SnO₂ and GeO₂ at room temperature, in r²SCAN+rVV10, PBEsol and the LDA: 7 values are off by a mean 27%, 31% and 21%, or with signs −23%, −31% and −19% (mark 20%). That misses.", "1/ε of rutile, titanates and BaZrO₃ under 50 K, in r²SCAN+rVV10, PBEsol and the LDA: 6 values are off by a mean 32%, 49% and 31%, or with signs −27%, −49% and −2.7% (mark 20%). That misses.", "1/ε between undoped oxides or their axes, in r²SCAN+rVV10, PBEsol and the LDA: 20 changes are off by 23%, 24% and 26% of their mean size (mark 50%); the sign is right in 20, 20 and 20 of 20 (mark 80%). That passes. Scored again afterwards, with each polar cell's own permittivity: 20 changes are off by 24%, 26% and 26% of their mean size; the sign is right in 20, 19 and 20 of 20.", "SrTiO₃'s permittivity between ±1 MV/cm at room temperature, from a fit that is probably extrapolated, and which of two directions in rutile a field lowers more, in r²SCAN+rVV10, PBEsol and the LDA: 1 value is off by 39%, 54% and 17%, or with signs 39%, 54% and 17% (mark 30%); the sign is right in 1, 1 and 1 of 1 (mark 100%). That misses.", "Undoped oxides' soft modes at room temperature, in r²SCAN+rVV10, PBEsol and the LDA: 11 values are off by a mean 17%, 27% and 15%, or with signs −14%, −27% and −9% (mark 15%). That misses.", "Undoped oxides' lattice constants at room temperature, in r²SCAN+rVV10, PBEsol and the LDA: 12 values are off by a mean 0.2%, 0.3% and 1.2%, or with signs −0.2%, −0.3% and −1.2% (mark 0.5%). That passes.", "Undoped oxides' optical permittivity, which for the first method is PBEsol's on its structure, in r²SCAN+rVV10, PBEsol and the LDA: 7 values are off by a mean 15%, 16% and 15%, or with signs 15%, 16% and 15% (mark 10%). That misses.", "Undoped oxides' gaps, mostly optical ones, in HSE06, the dielectric-dependent hybrid, r²SCAN+rVV10, PBEsol and the LDA: 18 values are off by a mean 8%, 6%, 29%, 42% and 40%, or with signs −2.6%, 3.0%, −29%, −42% and −40% (mark 10%); 11 changes are off by 38%, 20%, 38%, 48% and 43% of their mean size (mark 50%); the sign is right in 10, 11, 10, 9 and 10 of 11 (mark 80%). That passes.", "No superlattice has a check against measurements.", "Undoped rutile TiO₂ is much too soft here. Its permittivity in r²SCAN+rVV10 is about 270 along a and 440 along c, against a measured 90 and 167 at room temperature, and 115 and 251 at 4 K (Samara and Peercy). So it probably turns polar too readily with strain or dopants. In PBEsol even the stress-free crystal distorts, by its vibration at (½, ½, ¼), which the real one doesn't.", "A ferroelectric cell's permittivity is that of one frozen domain. So a dopant or strain that makes it more polar can lower it here, and yet raise it at room temperature, by bringing the Curie point nearer. No such permittivity has a check against measurements.", "A finer k-mesh moved a soft mode's force constant by up to 0.1 eV/Å² in rutile, anatase and SrTiO₃, which is about 3% of a permittivity of 100, and 30% of one of 1,000. Equivalent axes can differ by as much. Four cases were repeated whole on finer meshes, which moved their gaps by under 1%.", "In the first 63 repeats in Quantum ESPRESSO, with other potentials, PBEsol's 1/ε differed by a median 3%. Soft crystals differed more: KTaO₃'s permittivity was about 330 here and 2,500 there, and BaO's 109 and 75.", "The learned potential slightly favours polar forms. Of the first 135 cells that were searched again from another seed, two ended lower, by 1 and 4 meV per formula unit. "], "static_permittivity_normal_to_the_layers": {"r²SCAN+rVV10": 40.7, "PBEsol": 44.4, "LDA": 43.5}, "static_permittivity_along_a_b_c": {"r²SCAN+rVV10": [32.0, 33.0, 78.2], "PBEsol": [33.8, 35.1, 85.2], "LDA": [34.6, 36.2, 80.1]}, "mean_static_permittivity": {"r²SCAN+rVV10": 47.7, "PBEsol": 51.3, "LDA": 50.3}, "principal_static_permittivities": {"r²SCAN+rVV10": [22.9, 40.6, 79.6], "PBEsol": [23.6, 44.3, 86.1], "LDA": [24.5, 43.4, 83.1]}, "optical_permittivity_along_a_b_c": {"PBEsol on the r²SCAN+rVV10 structure": [5.37, 5.33, 6.32], "PBEsol": [5.33, 5.29, 6.26], "LDA": [5.44, 5.4, 6.36]}, "normal to the layers": {"static_permittivity's_numerical_range": {"r²SCAN+rVV10": [40.0, 41.4], "PBEsol": [43.6, 45.3], "LDA": [42.6, 44.4]}, "permittivity_between_fields_of_±1_MV_per_cm": {"r²SCAN+rVV10": 40.4, "PBEsol": 44.2, "LDA": 43.3}, "polarisation_gained_in_each_field_uC_per_cm2": {"r²SCAN+rVV10": [3.48, 3.48], "PBEsol": [3.83, 3.83], "LDA": [3.75, 3.75]}, "energy_stored_in_each_field_J_per_cm3": {"r²SCAN+rVV10": [1.73, 1.73], "PBEsol": [1.91, 1.91], "LDA": [1.87, 1.87]}}, "soft_mode_along_a_b_c_per_cm": {"r²SCAN+rVV10": [197, 175, 79], "PBEsol": [168, 161, 73], "LDA": [172, 172, 78]}, "its_share_of_the_ions'_permittivity": {"r²SCAN+rVV10": [0.43, 0.14, 0.24], "PBEsol": [0.13, 0.1, 0.28], "LDA": [0.1, 0.2, 0.2]}, "the_cell's_lowest_and_highest_optical_vibration_per_cm": {"PBEsol": [46, 827]}, "gap_eV": {"r²SCAN+rVV10": 2.7, "PBEsol": 2.35, "LDA": 2.29, "HSE06": 3.93, "dielectric-dependent hybrid": 3.97}, "dielectric-dependent_hybrid's_share_of_exact_exchange": 0.176, "space_group": {"r²SCAN+rVV10": "P-1", "PBEsol": "P-1", "LDA": "P-1"}, "a_b_c_A": {"r²SCAN+rVV10": [4.726, 4.732, 3.111], "PBEsol": [4.737, 4.743, 3.106], "LDA": [4.693, 4.7, 3.084]}, "angles_deg": {"r²SCAN+rVV10": [89.7, 90.4, 91.4], "PBEsol": [89.6, 90.4, 91.5], "LDA": [89.6, 90.4, 91.4]}, "volume_per_formula_unit_A3": {"r²SCAN+rVV10": 34.77, "PBEsol": 34.87, "LDA": 34.01}, "mean_polar_shift_of_Ti_along_a_b_c_A": {"r²SCAN+rVV10": [0.0, 0.0, 0.0], "PBEsol": [0.0, 0.0, 0.0], "LDA": [0.0, 0.0, 0.0]}, "what_explains_them_in_r²SCAN+rVV10": {"by_element": {"Ti": {"mean_bond_A": 1.944, "shortest_bond_A": 1.808, "coordination": 5.1, "largest_shift_A": 0.25, "mean_PBEsol_born_charge_along_a_b_c_e": [5.01, 4.9, 6.75]}, "Hf": {"mean_bond_A": 2.061, "shortest_bond_A": 2.044, "coordination": 6.0, "largest_shift_A": 0.09, "mean_PBEsol_born_charge_along_a_b_c_e": [5.8, 5.85, 6.2]}, "O": {"largest_shift_A": 0.16, "mean_PBEsol_born_charge_along_a_b_c_e": [-2.7, -2.69, -3.24]}}, "framework's_bonds": {"ideal": 96, "lost": 0, "new": 0}, "valence_edge": {"over_the_mean_potential_at_the_oxygen_cores_eV": 122.53, "elements'_shares": {"O": 0.99}}, "conduction_edge": {"over_the_mean_potential_at_the_oxygen_cores_eV": 125.23, "elements'_shares": {"Ti": 0.91, "O": 0.07}}}, "changes": {"from": "rutile TiO₂, stress-free", "1000 over the mean static permittivity": {"r²SCAN+rVV10": 17.9, "PBEsol": 17.4, "LDA": 15.8, "methods_agree_on_the_sign": "yes"}, "the gap, in eV": {"r²SCAN+rVV10": 0.49, "PBEsol": 0.48, "LDA": 0.45, "HSE06": 0.53, "dielectric-dependent hybrid": 0.97, "methods_agree_on_the_sign": "yes"}}, "a_further_search": "A search three times as long as the first, from another seed, ended no more than 0.5 meV per formula unit lower in PBEsol.", "r²SCAN+rVV10_structure": {"cell_A": [[-0.019, 0.019, 6.221], [4.782, -4.788, -0.029], [9.337, 9.35, -0.001]], "fractional_positions": {"Ti": "0.2456 0.4641 0.0050; 0.7456 0.4641 0.0050; 0.0242 0.9747 0.0062; 0.2544 0.0359 0.2450; 0.5242 0.9747 0.0062; 0.7544 0.0359 0.2450; 0.9758 0.5253 0.2438; 0.4758 0.5253 0.2438", "Hf": "0.2490 0.4997 0.4934; 0.7490 0.4997 0.4934; 0.0005 0.9997 0.4955; 0.2510 0.0003 0.7566; 0.5005 0.9997 0.4955; 0.7510 0.0003 0.7566; 0.9995 0.5003 0.7545; 0.4995 0.5003 0.7545", "O": "0.9980 0.4962 0.0992; 0.2412 0.1970 0.0051; 0.2551 0.8114 0.0053; 0.4980 0.4962 0.0992; 0.7412 0.1970 0.0051; 0.7551 0.8114 0.0053; 0.0020 0.0038 0.1508; 0.0021 0.0061 0.3371; 0.2588 0.3030 0.2449; 0.5020 0.0038 0.1508; 0.5021 0.0061 0.3371; 0.7588 0.3030 0.2449; 0.2449 0.6886 0.2447; 0.7449 0.6886 0.2447; 0.9992 0.4991 0.3907; 0.9993 0.5015 0.5966; 0.2518 0.1967 0.4961; 0.2491 0.8031 0.4940; 0.4992 0.4991 0.3907; 0.4993 0.5015 0.5966; 0.7518 0.1967 0.4961; 0.7491 0.8031 0.4940; 0.0007 0.9985 0.6534; 0.0008 0.0009 0.8593; 0.2482 0.3033 0.7539; 0.5007 0.9985 0.6534; 0.5008 0.0009 0.8593; 0.7482 0.3033 0.7539; 0.2509 0.6969 0.7560; 0.7509 0.6969 0.7560; 0.9979 0.4939 0.9129; 0.4979 0.4939 0.9129"}}, "run_times": ["a search with the learned potential PET-MAD, 2 runs (48 atoms): 327 to 404 s each on 16 vCPUs (AMD EPYC, Intel Xeon).", "PBEsol relaxation in VASP, 12 runs (48 atoms): 226 to 1,298 s each on 32 vCPUs (AMD EPYC, Intel Xeon).", "PBEsol forces on displaced atoms in VASP, 5 runs (48 atoms): 1,528 to 3,182 s each on 32 vCPUs (AMD EPYC, Intel Xeon).", "r²SCAN+rVV10 relaxation in VASP, 2 runs (48 atoms): 763 to 2,255 s each on 32 vCPUs (AMD EPYC, Intel Xeon).", "PBEsol permittivity and Born charges by perturbation theory in VASP, 2 runs (48 atoms): 3,071 to 5,156 s each on 32 vCPUs (AMD EPYC, Intel Xeon).", "r²SCAN+rVV10 forces on displaced atoms in VASP, 5 runs (48 atoms): 993 to 1,614 s each on 32 vCPUs (AMD EPYC, Intel Xeon).", "r²SCAN+rVV10 relaxation under constant forces in VASP (48 atoms): 1,637 s on 32 vCPUs (AMD EPYC).", "r²SCAN+rVV10 levels on a fine mesh in VASP (48 atoms): 1,005 s on 32 vCPUs (AMD EPYC).", "PBEsol relaxation under constant forces in VASP (48 atoms): 545 s on 32 vCPUs (AMD EPYC).", "PBEsol levels on a fine mesh in VASP, 2 runs (48 atoms): 572 to 678 s each on 32 vCPUs (AMD EPYC).", "LDA relaxation in VASP (48 atoms): 753 s on 32 vCPUs (AMD EPYC).", "LDA forces on displaced atoms in VASP, 2 runs (48 atoms): 852 to 994 s each on 32 vCPUs (Intel Xeon).", "LDA permittivity and Born charges by perturbation theory in VASP (48 atoms): 2,692 s on 32 vCPUs (Intel Xeon).", "LDA relaxation under constant forces in VASP (48 atoms): 383 s on 32 vCPUs (Intel Xeon).", "LDA levels on a fine mesh in VASP (48 atoms): 392 s on 32 vCPUs (Intel Xeon).", "HSE06 single point in VASP (48 atoms): 2,170 s on 32 vCPUs (AMD EPYC).", "dielectric-dependent hybrid single point in VASP (48 atoms): 1,803 s on 32 vCPUs (AMD EPYC)."]}